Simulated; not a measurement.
{"material": "amorphous Ta₀.₈Sc₀.₂O₁.₉₇N₀.₂₂ on 4H-SiC", "family": "amorphous insulators on GaN and silicon carbide", "design": {"channel": "4H-SiC", "host": "Ta", "guest": "Sc", "share": 0.2, "nitrogen": 0.1}, "what": "one periodic stack of amorphous Ta₀.₈Sc₀.₂O₁.₉₇N₀.₂₂ and 4H-SiC(0001), with two interfaces", "formula": "Sc6Ta24C120H24N8O69Si120", "method": "Quenched from the melt with the learned potential PET-MAD, and partly relaxed in r²SCAN with the channel's inner planes held. The barriers use this stack's line-up, HSE06 edges for the channel, and dielectric-dependent PBE0 edges for the vibrating glass. The channel is two mirrored halves, whose backs are capped with hydrogen and face each other across a gap.", "check_against_measurements": {"summary": "Barriers for holes were compared with 18 photoemission values from three groups, mostly of simple oxides on GaN. A change of insulator within one group's values was 0.63 eV off, against 1.03 eV for predicting no change, but among the metal oxides alone it was hardly better than predicting no change. Barriers for electrons failed the same check (1.6 eV off, no better than no change), and oxynitrides, the interface's own dipole and the other properties are unchecked.", "properties": {"barrier for holes": {"bar": "missed, with an error in a change of 0.63 eV, where 0.5 was allowed and predicting no change gives 1.03", "least_change_taken_as_resolved": "0.65 eV"}}, "failed": {"barrier for electrons": "an error in a change of 1.63 eV, against a bar of 0.50 and 1.60 for predicting no change"}}, "known_limit": "Against 12 measured cases on GaN and SiC, ten of this method's conduction edges were within about 0.8 eV, as often high as low. MgO's was about 3 eV too low, and that of an oxide of Al and Ti 1.5 eV too high. So a change in the barrier for electrons between insulators was no better than predicting none.", "caveats": ["By our own rule, a cell is partly crystallised if its cations' strongest Bragg peak is over half a perfect crystal's. Glassy ones have 0.15 to 0.4 of it, and some lie between.", "The hybrid's gaps of these glasses can miss those of real films by about 2 eV either way. Silica's is 9.9 eV against a measured 8.9 (Afanas'ev and Stesmans, 2000), and MgO's barriers on GaN are 2.3 eV for holes and 0.1 for electrons, against a measured 1.2 and 2.8 (Supardan and colleagues, 2019)."], "quench_ps": 13.8, "partly_crystallised": false, "strongest_bragg_peak_of_the_cations": 0.411, "barriers_ev": {"electrons": 0.439, "holes": 1.26}, "r2scan_gap_at_one_k_point_ev": 2.164, "largest_force_left_ev_angstrom": 0.094, "structure_from_learned_potential": {"lattice_angstrom": [[9.228, 5.328, 0.0], [-9.228, 5.328, 0.0], [0.0, 0.0, 45.77]], "sites_fractional": [["Si", 0.0047, 0.503, 0.5993], ["Si", 0.1669, 0.8332, 0.5981], ["Si", 0.006, 0.0028, 0.598], ["Si", 0.1647, 0.3344, 0.6009], ["Si", 0.3351, 0.6713, 0.5985], ["Si", 0.3364, 0.1725, 0.599], ["Si", 0.5043, 0.5027, 0.598], ["Si", 0.6637, 0.8326, 0.5967], ["Si", 0.504, 0.0014, 0.5989], ["Si", 0.6656, 0.3353, 0.5995], ["Si", 0.8339, 0.6713, 0.598], ["Si", 0.8383, 0.1754, 0.599], ["C", 0.1681, 0.6678, 0.5844], ["C", 0.3357, 0.0027, 0.5862], ["C", 0.1697, 0.1716, 0.5853], ["C", 0.3339, 0.5013, 0.5866], ["C", 0.5002, 0.8351, 0.5839], ["C", 0.5019, 0.3362, 0.5842], ["C", 0.6675, 0.6692, 0.5837], ["C", 0.8342, 0.003, 0.5858], ["C", 0.6688, 0.1697, 0.5856], ["C", 0.8357, 0.5024, 0.5863], ["C", 0.002, 0.8349, 0.5844], ["C", 0.0028, 0.3375, 0.5848], ["Si", 0.1666, 0.6664, 0.5436], ["Si", 0.3338, 0.0006, 0.5442], ["Si", 0.1675, 0.1681, 0.5441], ["Si", 0.3329, 0.4997, 0.5445], ["Si", 0.4997, 0.8335, 0.5432], ["Si", 0.5002, 0.3337, 0.5436], ["Si", 0.6667, 0.6669, 0.5431], ["Si", 0.8334, 0.0008, 0.544], ["Si", 0.667, 0.1672, 0.5441], ["Si", 0.8338, 0.5002, 0.5443], ["Si", 0.0003, 0.8334, 0.5435], ["Si", 0.0006, 0.3341, 0.5439], ["C", 0.1667, 0.5, 0.5301], ["C", 0.3333, 0.8333, 0.5301], ["C", 0.1667, 1.0, 0.5301], ["C", 0.3333, 0.3333, 0.5301], ["C", 0.5, 0.6667, 0.5301], ["C", 0.5, 0.1667, 0.5301], ["C", 0.6667, 0.5, 0.5301], ["C", 0.8333, 0.8333, 0.5301], ["C", 0.6667, 1.0, 0.5301], ["C", 0.8333, 0.3333, 0.5301], ["C", 0.0, 0.6667, 0.5301], ["C", 0.0, 0.1667, 0.5301], ["Si", 0.1667, 0.5, 0.4887], ["Si", 0.3333, 0.8333, 0.4887], ["Si", 0.1667, 1.0, 0.4887], ["Si", 0.3333, 0.3333, 0.4887], ["Si", 0.5, 0.6667, 0.4887], ["Si", 0.5, 0.1667, 0.4887], ["Si", 0.6667, 0.5, 0.4887], ["Si", 0.8333, 0.8333, 0.4887], ["Si", 0.6667, 1.0, 0.4887], ["Si", 0.8333, 0.3333, 0.4887], ["Si", 0.0, 0.6667, 0.4887], ["Si", 0.0, 0.1667, 0.4887], ["C", 0.1667, 0.6667, 0.4749], ["C", 0.3333, 0.0, 0.4749], ["C", 0.1667, 0.1667, 0.4749], ["C", 0.3333, 0.5, 0.4749], ["C", 0.5, 0.8333, 0.4749], ["C", 0.5, 0.3333, 0.4749], ["C", 0.6667, 0.6667, 0.4749], ["C", 0.8333, 0.0, 0.4749], ["C", 0.6667, 0.1667, 0.4749], ["C", 0.8333, 0.5, 0.4749], ["C", 0.0, 0.8333, 0.4749], ["C", 0.0, 0.3333, 0.4749], ["Si", 0.1667, 0.6667, 0.4337], ["Si", 0.3333, 0.0, 0.4337], ["Si", 0.1667, 0.1667, 0.4337], ["Si", 0.3333, 0.5, 0.4337], ["Si", 0.5, 0.8333, 0.4337], ["Si", 0.5, 0.3333, 0.4337], ["Si", 0.6667, 0.6667, 0.4337], ["Si", 0.8333, 0.0, 0.4337], ["Si", 0.6667, 0.1667, 0.4337], ["Si", 0.8333, 0.5, 0.4337], ["Si", 0.0, 0.8333, 0.4337], ["Si", 0.0, 0.3333, 0.4337], ["C", 1.0, 0.5, 0.4201], ["C", 0.1667, 0.8333, 0.4201], ["C", 0.0, 0.0, 0.4201], ["C", 0.1667, 0.3333, 0.4201], ["C", 0.3333, 0.6667, 0.4201], ["C", 0.3333, 0.1667, 0.4201], ["C", 0.5, 0.5, 0.4201], ["C", 0.6667, 0.8333, 0.4201], ["C", 0.5, 1.0, 0.4201], ["C", 0.6667, 0.3333, 0.4201], ["C", 0.8333, 0.6667, 0.4201], ["C", 0.8333, 0.1667, 0.4201], ["Si", 1.0, 0.5, 0.3787], ["Si", 0.1667, 0.8333, 0.3787], ["Si", 0.0, 0.0, 0.3787], ["Si", 0.1667, 0.3333, 0.3787], ["Si", 0.3333, 0.6667, 0.3787], ["Si", 0.3333, 0.1667, 0.3787], ["Si", 0.5, 0.5, 0.3787], ["Si", 0.6667, 0.8333, 0.3787], ["Si", 0.5, 1.0, 0.3787], ["Si", 0.6667, 0.3333, 0.3787], ["Si", 0.8333, 0.6667, 0.3787], ["Si", 0.8333, 0.1667, 0.3787], ["C", 0.1667, 0.6667, 0.3649], ["C", 0.3333, 0.0, 0.3649], ["C", 0.1667, 0.1667, 0.3649], ["C", 0.3333, 0.5, 0.3649], ["C", 0.5, 0.8333, 0.3649], ["C", 0.5, 0.3333, 0.3649], ["C", 0.6667, 0.6667, 0.3649], ["C", 0.8333, 0.0, 0.3649], ["C", 0.6667, 0.1667, 0.3649], ["C", 0.8333, 0.5, 0.3649], ["C", 0.0, 0.8333, 0.3649], ["C", 0.0, 0.3333, 0.3649], ["H", 0.1667, 0.6667, 0.3415], ["H", 0.3333, 0.0, 0.3415], ["H", 0.1667, 0.1667, 0.3415], ["H", 0.3333, 0.5, 0.3415], ["H", 0.5, 0.8333, 0.3415], ["H", 0.5, 0.3333, 0.3415], ["H", 0.6667, 0.6667, 0.3415], ["H", 0.8333, 0.0, 0.3415], ["H", 0.6667, 0.1667, 0.3415], ["H", 0.8333, 0.5, 0.3415], ["H", 0.0, 0.8333, 0.3415], ["H", 0.0, 0.3333, 0.3415], ["Si", 0.9989, 0.5061, 0.0007], ["Si", 0.1651, 0.8349, 0.9985], ["Si", 0.9947, 0.0001, 0.0001], ["Si", 0.1658, 0.3364, 0.0071], ["Si", 0.3296, 0.6718, 0.9979], ["Si", 0.3353, 0.1699, 0.9985], ["Si", 0.4991, 0.502, 0.9994], ["Si", 0.6641, 0.8383, 0.0001], ["Si", 0.4969, 0.0021, 0.9991], ["Si", 0.6611, 0.3348, 0.9992], ["Si", 0.8289, 0.672, 0.9998], ["Si", 0.8316, 0.1692, 0.9993], ["C", 0.1649, 0.6692, 0.0138], ["C", 0.3316, 0.0023, 0.0131], ["C", 0.1653, 0.1676, 0.0124], ["C", 0.3323, 0.5045, 0.0128], ["C", 0.4966, 0.8357, 0.0132], ["C", 0.4973, 0.3355, 0.014], ["C", 0.6634, 0.6703, 0.0139], ["C", 0.8324, 0.0045, 0.0141], ["C", 0.6649, 0.169, 0.013], ["C", 0.8296, 0.5032, 0.0128], ["C", 0.9984, 0.8355, 0.0132], ["C", 0.9977, 0.3359, 0.0136], ["Si", 0.1668, 0.6679, 0.0548], ["Si", 0.3336, 0.0003, 0.0545], ["Si", 0.1667, 0.166, 0.0553], ["Si", 0.3339, 0.5017, 0.0553], ["Si", 0.4992, 0.834, 0.0546], ["Si", 0.5, 0.3335, 0.0548], ["Si", 0.6664, 0.6673, 0.0549], ["Si", 0.8326, 0.0004, 0.0551], ["Si", 0.6658, 0.1665, 0.0546], ["Si", 0.8324, 0.501, 0.0546], ["Si", 0.9995, 0.8331, 0.0547], ["Si", 0.9991, 0.3335, 0.0558], ["C", 0.1667, 0.5, 0.0686], ["C", 0.3333, 0.8333, 0.0686], ["C", 0.1667, 1.0, 0.0686], ["C", 0.3333, 0.3333, 0.0686], ["C", 0.5, 0.6667, 0.0686], ["C", 0.5, 0.1667, 0.0686], ["C", 0.6667, 0.5, 0.0686], ["C", 0.8333, 0.8333, 0.0686], ["C", 0.6667, 1.0, 0.0686], ["C", 0.8333, 0.3333, 0.0686], ["C", 0.0, 0.6667, 0.0686], ["C", 0.0, 0.1667, 0.0686], ["Si", 0.1667, 0.5, 0.11], ["Si", 0.3333, 0.8333, 0.11], ["Si", 0.1667, 1.0, 0.11], ["Si", 0.3333, 0.3333, 0.11], ["Si", 0.5, 0.6667, 0.11], ["Si", 0.5, 0.1667, 0.11], ["Si", 0.6667, 0.5, 0.11], ["Si", 0.8333, 0.8333, 0.11], ["Si", 0.6667, 1.0, 0.11], ["Si", 0.8333, 0.3333, 0.11], ["Si", 0.0, 0.6667, 0.11], ["Si", 0.0, 0.1667, 0.11], ["C", 0.1667, 0.6667, 0.1238], ["C", 0.3333, 0.0, 0.1238], ["C", 0.1667, 0.1667, 0.1238], ["C", 0.3333, 0.5, 0.1238], ["C", 0.5, 0.8333, 0.1238], ["C", 0.5, 0.3333, 0.1238], ["C", 0.6667, 0.6667, 0.1238], ["C", 0.8333, 0.0, 0.1238], ["C", 0.6667, 0.1667, 0.1238], ["C", 0.8333, 0.5, 0.1238], ["C", 0.0, 0.8333, 0.1238], ["C", 0.0, 0.3333, 0.1238], ["Si", 0.1667, 0.6667, 0.165], ["Si", 0.3333, 0.0, 0.165], ["Si", 0.1667, 0.1667, 0.165], ["Si", 0.3333, 0.5, 0.165], ["Si", 0.5, 0.8333, 0.165], ["Si", 0.5, 0.3333, 0.165], ["Si", 0.6667, 0.6667, 0.165], ["Si", 0.8333, 0.0, 0.165], ["Si", 0.6667, 0.1667, 0.165], ["Si", 0.8333, 0.5, 0.165], ["Si", 0.0, 0.8333, 0.165], ["Si", 0.0, 0.3333, 0.165], ["C", 1.0, 0.5, 0.1787], ["C", 0.1667, 0.8333, 0.1787], ["C", 0.0, 0.0, 0.1787], ["C", 0.1667, 0.3333, 0.1787], ["C", 0.3333, 0.6667, 0.1787], ["C", 0.3333, 0.1667, 0.1787], ["C", 0.5, 0.5, 0.1787], ["C", 0.6667, 0.8333, 0.1787], ["C", 0.5, 1.0, 0.1787], ["C", 0.6667, 0.3333, 0.1787], ["C", 0.8333, 0.6667, 0.1787], ["C", 0.8333, 0.1667, 0.1787], ["Si", 1.0, 0.5, 0.22], ["Si", 0.1667, 0.8333, 0.22], ["Si", 0.0, 0.0, 0.22], ["Si", 0.1667, 0.3333, 0.22], ["Si", 0.3333, 0.6667, 0.22], ["Si", 0.3333, 0.1667, 0.22], ["Si", 0.5, 0.5, 0.22], ["Si", 0.6667, 0.8333, 0.22], ["Si", 0.5, 1.0, 0.22], ["Si", 0.6667, 0.3333, 0.22], ["Si", 0.8333, 0.6667, 0.22], ["Si", 0.8333, 0.1667, 0.22], ["C", 0.1667, 0.6667, 0.2338], ["C", 0.3333, 0.0, 0.2338], ["C", 0.1667, 0.1667, 0.2338], ["C", 0.3333, 0.5, 0.2338], ["C", 0.5, 0.8333, 0.2338], ["C", 0.5, 0.3333, 0.2338], ["C", 0.6667, 0.6667, 0.2338], ["C", 0.8333, 0.0, 0.2338], ["C", 0.6667, 0.1667, 0.2338], ["C", 0.8333, 0.5, 0.2338], ["C", 0.0, 0.8333, 0.2338], ["C", 0.0, 0.3333, 0.2338], ["H", 0.1667, 0.6667, 0.2572], ["H", 0.3333, 0.0, 0.2572], ["H", 0.1667, 0.1667, 0.2572], ["H", 0.3333, 0.5, 0.2572], ["H", 0.5, 0.8333, 0.2572], ["H", 0.5, 0.3333, 0.2572], ["H", 0.6667, 0.6667, 0.2572], ["H", 0.8333, 0.0, 0.2572], ["H", 0.6667, 0.1667, 0.2572], ["H", 0.8333, 0.5, 0.2572], ["H", 0.0, 0.8333, 0.2572], ["H", 0.0, 0.3333, 0.2572], ["O", 0.3074, 0.9885, 0.9082], ["O", 0.1369, 0.3187, 0.7043], ["Ta", 0.1485, 0.6792, 0.6625], ["O", 0.6637, 0.6789, 0.9132], ["Ta", 0.4944, 0.8443, 0.6631], ["O", 0.9714, 0.9042, 0.7759], ["O", 0.6495, 0.3332, 0.9635], ["O", 0.757, 0.0788, 0.8072], ["O", 0.8998, 0.3853, 0.6893], ["O", 0.5878, 0.5493, 0.7858], ["O", 0.1706, 0.6668, 0.8996], ["Ta", 0.1669, 0.1984, 0.7326], ["O", 0.8272, 0.0623, 0.7507], ["N", 0.8295, 0.4905, 0.9194], ["Ta", 0.8394, 0.8504, 0.9383], ["O", 0.4991, 0.6634, 0.6783], ["O", 0.0241, 0.5073, 0.6355], ["O", 0.1845, 0.7546, 0.7372], ["O", 0.6979, 0.337, 0.7311], ["Ta", 0.1255, 0.4872, 0.8838], ["O", 0.9899, 0.8652, 0.9144], ["O", 0.3287, 0.8205, 0.6815], ["Ta", 0.5002, 0.1667, 0.7312], ["O", 0.7135, 0.7771, 0.737], ["O", 0.7316, 0.8393, 0.7985], ["O", 0.3501, 0.19, 0.6344], ["Ta", 0.0123, 0.3235, 0.6689], ["O", 0.2744, 0.9358, 0.7783], ["O", 0.8857, 0.6515, 0.7384], ["Ta", 0.1771, 0.2137, 0.8454], ["N", 0.684, 0.5045, 0.6842], ["Sc", 0.1, 0.8775, 0.7454], ["Ta", 0.5426, 0.738, 0.893], ["Ta", 0.3686, 0.8125, 0.7515], ["O", 0.2739, 0.0972, 0.7328], ["O", 0.6748, 0.1799, 0.9158], ["Ta", 0.3095, 0.9498, 0.8183], ["O", 0.1844, 0.7678, 0.8291], ["Ta", 0.6767, 0.0151, 0.9385], ["Ta", 0.6017, 0.8989, 0.8171], ["O", 0.919, 0.1329, 0.6846], ["Ta", 0.1409, 0.9622, 0.8867], ["O", 0.1905, 0.5299, 0.6803], ["O", 0.0074, 0.1058, 0.8241], ["Sc", 0.787, 0.697, 0.7738], ["O", 0.3407, 0.1707, 0.9634], ["O", 0.0046, 0.8144, 0.8592], ["O", 0.6486, 0.3273, 0.6346], ["Ta", 0.7992, 0.9444, 0.7174], ["Sc", 0.2798, 0.7894, 0.9342], ["O", 0.3871, 0.6683, 0.7305], ["O", 0.9919, 0.4925, 0.9654], ["Ta", 0.9646, 0.6432, 0.8396], ["O", 0.5974, 0.8122, 0.8543], ["O", 0.5163, 0.9862, 0.6345], ["O", 0.9022, 0.3372, 0.8886], ["O", 0.0405, 0.5212, 0.8497], ["O", 0.9806, 0.988, 0.9644], ["O", 0.5004, 0.0059, 0.962], ["Ta", 0.4982, 0.3071, 0.6627], ["O", 0.8551, 0.1871, 0.6349], ["O", 0.8181, 0.6789, 0.6332], ["O", 0.5476, 0.3342, 0.9057], ["O", 0.1795, 0.3818, 0.856], ["O", 0.3265, 0.6782, 0.963], ["O", 0.898, 0.6409, 0.8029], ["Ta", 0.6758, 0.6509, 0.6622], ["O", 0.3906, 0.3857, 0.6834], ["O", 0.6516, 0.9475, 0.6886], ["O", 0.0899, 0.1887, 0.7688], ["O", 0.5274, 0.5107, 0.6335], ["Sc", 0.8462, 0.9975, 0.6516], ["O", 0.4956, 0.9955, 0.8311], ["O", 0.4465, 0.8005, 0.7901], ["O", 0.8072, 0.8297, 0.6804], ["Sc", 0.4642, 0.1575, 0.9337], ["O", 0.5017, 0.5025, 0.9644], ["Ta", 0.4257, 0.3797, 0.779], ["O", 0.323, 0.3143, 0.8144], ["O", 0.3397, 0.6935, 0.634], ["O", 0.0089, 0.0026, 0.633], ["N", 0.6817, 0.8671, 0.9632], ["O", 0.7815, 0.9613, 0.9117], ["Ta", 0.7325, 0.3713, 0.8889], ["O", 0.0051, 0.6625, 0.6863], ["O", 0.2524, 0.0572, 0.8416], ["O", 0.3646, 0.5853, 0.8886], ["Ta", 0.3377, 0.5048, 0.7046], ["O", 0.1435, 0.3309, 0.6364], ["N", 0.5016, 0.9936, 0.7368], ["Ta", 0.9018, 0.0339, 0.7879], ["O", 0.091, 0.3965, 0.9229], ["O", 0.6519, 0.8252, 0.6334], ["Sc", 0.6448, 0.4988, 0.9383], ["O", 0.8136, 0.683, 0.9634], ["O", 0.0084, 0.9984, 0.7204], ["Ta", 0.904, 0.3554, 0.9348], ["O", 0.4843, 0.2486, 0.7706], ["N", 0.8322, 0.1801, 0.9614], ["O", 0.1555, 0.8111, 0.6335], ["N", 0.1471, 0.1367, 0.8841], ["O", 0.4958, 0.8613, 0.9135], ["N", 0.4861, 0.1765, 0.69], ["Ta", 0.8279, 0.5041, 0.7095], ["O", 0.7781, 0.4989, 0.8567], ["O", 0.1688, 0.8299, 0.9636], ["N", 0.3427, 0.3948, 0.7417]]}, "structure_after_r2scan": {"lattice_angstrom": [[9.228, 5.328, 0.0], [-9.228, 5.328, 0.0], [0.0, 0.0, 45.77]], "sites_fractional": [["Si", 0.0049, 0.5009, 0.5992], ["Si", 0.167, 0.8313, 0.5984], ["Si", 0.0062, 0.0003, 0.5983], ["Si", 0.1653, 0.3323, 0.6008], ["Si", 0.3352, 0.669, 0.5984], ["Si", 0.336, 0.1693, 0.599], ["Si", 0.5041, 0.5, 0.5981], ["Si", 0.6636, 0.83, 0.5967], ["Si", 0.5044, 0.9993, 0.5991], ["Si", 0.6659, 0.333, 0.5994], ["Si", 0.8341, 0.6687, 0.5979], ["Si", 0.8385, 0.1736, 0.5991], ["C", 0.1683, 0.6663, 0.5845], ["C", 0.3358, 0.0004, 0.5864], ["C", 0.1697, 0.1692, 0.5854], ["C", 0.3344, 0.4996, 0.5867], ["C", 0.5004, 0.8332, 0.584], ["C", 0.5017, 0.3337, 0.5844], ["C", 0.6675, 0.6669, 0.5838], ["C", 0.8343, 0.001, 0.5861], ["C", 0.6691, 0.1678, 0.5858], ["C", 0.8358, 0.5003, 0.5864], ["C", 0.0022, 0.8329, 0.5845], ["C", 0.003, 0.3355, 0.5849], ["Si", 0.1667, 0.6662, 0.5436], ["Si", 0.3338, 0.0, 0.5443], ["Si", 0.1675, 0.1676, 0.5441], ["Si", 0.333, 0.4993, 0.5444], ["Si", 0.4997, 0.8332, 0.5433], ["Si", 0.5002, 0.3333, 0.5437], ["Si", 0.6666, 0.6664, 0.5432], ["Si", 0.8334, 0.0004, 0.5441], ["Si", 0.6671, 0.1668, 0.5441], ["Si", 0.8338, 0.4998, 0.5443], ["Si", 0.0004, 0.8331, 0.5436], ["Si", 0.0006, 0.3338, 0.5439], ["C", 0.1667, 0.5, 0.5301], ["C", 0.3333, 0.8333, 0.5301], ["C", 0.1667, 1.0, 0.5301], ["C", 0.3333, 0.3333, 0.5301], ["C", 0.5, 0.6667, 0.5301], ["C", 0.5, 0.1667, 0.5301], ["C", 0.6667, 0.5, 0.5301], ["C", 0.8333, 0.8333, 0.5301], ["C", 0.6667, 1.0, 0.5301], ["C", 0.8333, 0.3333, 0.5301], ["C", 0.0, 0.6667, 0.5301], ["C", 0.0, 0.1667, 0.5301], ["Si", 0.1667, 0.5, 0.4887], ["Si", 0.3333, 0.8333, 0.4887], ["Si", 0.1667, 1.0, 0.4887], ["Si", 0.3333, 0.3333, 0.4887], ["Si", 0.5, 0.6667, 0.4887], ["Si", 0.5, 0.1667, 0.4887], ["Si", 0.6667, 0.5, 0.4887], ["Si", 0.8333, 0.8333, 0.4887], ["Si", 0.6667, 1.0, 0.4887], ["Si", 0.8333, 0.3333, 0.4887], ["Si", 0.0, 0.6667, 0.4887], ["Si", 0.0, 0.1667, 0.4887], ["C", 0.1667, 0.6667, 0.4749], ["C", 0.3333, 0.0, 0.4749], ["C", 0.1667, 0.1667, 0.4749], ["C", 0.3333, 0.5, 0.4749], ["C", 0.5, 0.8333, 0.4749], ["C", 0.5, 0.3333, 0.4749], ["C", 0.6667, 0.6667, 0.4749], ["C", 0.8333, 0.0, 0.4749], ["C", 0.6667, 0.1667, 0.4749], ["C", 0.8333, 0.5, 0.4749], ["C", 0.0, 0.8333, 0.4749], ["C", 0.0, 0.3333, 0.4749], ["Si", 0.1667, 0.6667, 0.4337], ["Si", 0.3333, 0.0, 0.4337], ["Si", 0.1667, 0.1667, 0.4337], ["Si", 0.3333, 0.5, 0.4337], ["Si", 0.5, 0.8333, 0.4337], ["Si", 0.5, 0.3333, 0.4337], ["Si", 0.6667, 0.6667, 0.4337], ["Si", 0.8333, 0.0, 0.4337], ["Si", 0.6667, 0.1667, 0.4337], ["Si", 0.8333, 0.5, 0.4337], ["Si", 0.0, 0.8333, 0.4337], ["Si", 0.0, 0.3333, 0.4337], ["C", 1.0, 0.5, 0.4201], ["C", 0.1667, 0.8333, 0.4201], ["C", 0.0, 0.0, 0.4201], ["C", 0.1667, 0.3333, 0.4201], ["C", 0.3333, 0.6667, 0.4201], ["C", 0.3333, 0.1667, 0.4201], ["C", 0.5, 0.5, 0.4201], ["C", 0.6667, 0.8333, 0.4201], ["C", 0.5, 1.0, 0.4201], ["C", 0.6667, 0.3333, 0.4201], ["C", 0.8333, 0.6667, 0.4201], ["C", 0.8333, 0.1667, 0.4201], ["Si", 1.0, 0.5, 0.3787], ["Si", 0.1667, 0.8333, 0.3787], ["Si", 0.0, 0.0, 0.3787], ["Si", 0.1667, 0.3333, 0.3787], ["Si", 0.3333, 0.6667, 0.3787], ["Si", 0.3333, 0.1667, 0.3787], ["Si", 0.5, 0.5, 0.3787], ["Si", 0.6667, 0.8333, 0.3787], ["Si", 0.5, 1.0, 0.3787], ["Si", 0.6667, 0.3333, 0.3787], ["Si", 0.8333, 0.6667, 0.3787], ["Si", 0.8333, 0.1667, 0.3787], ["C", 0.1667, 0.6667, 0.3649], ["C", 0.3333, 0.0, 0.3649], ["C", 0.1667, 0.1667, 0.3649], ["C", 0.3333, 0.5, 0.3649], ["C", 0.5, 0.8333, 0.3649], ["C", 0.5, 0.3333, 0.3649], ["C", 0.6667, 0.6667, 0.3649], ["C", 0.8333, 0.0, 0.3649], ["C", 0.6667, 0.1667, 0.3649], ["C", 0.8333, 0.5, 0.3649], ["C", 0.0, 0.8333, 0.3649], ["C", 0.0, 0.3333, 0.3649], ["H", 0.1667, 0.6667, 0.3415], ["H", 0.3333, 0.0, 0.3415], ["H", 0.1667, 0.1667, 0.3415], ["H", 0.3333, 0.5, 0.3415], ["H", 0.5, 0.8333, 0.3415], ["H", 0.5, 0.3333, 0.3415], ["H", 0.6667, 0.6667, 0.3415], ["H", 0.8333, 0.0, 0.3415], ["H", 0.6667, 0.1667, 0.3415], ["H", 0.8333, 0.5, 0.3415], ["H", 0.0, 0.8333, 0.3415], ["H", 0.0, 0.3333, 0.3415], ["Si", 0.9989, 0.5028, 0.0006], ["Si", 0.1657, 0.8318, 0.9986], ["Si", 0.9948, 0.997, 0.0001], ["Si", 0.166, 0.3342, 0.0067], ["Si", 0.33, 0.6684, 0.9984], ["Si", 0.3351, 0.1669, 0.9987], ["Si", 0.4991, 0.4987, 0.9995], ["Si", 0.6647, 0.8352, 0.0004], ["Si", 0.4974, 0.9991, 0.9995], ["Si", 0.6605, 0.3312, 0.9994], ["Si", 0.829, 0.6685, 0.9998], ["Si", 0.832, 0.1663, 0.9994], ["C", 0.1647, 0.6662, 0.0139], ["C", 0.3318, 0.9996, 0.0132], ["C", 0.165, 0.1653, 0.0124], ["C", 0.3327, 0.5016, 0.0131], ["C", 0.4971, 0.8331, 0.0134], ["C", 0.4971, 0.3327, 0.0142], ["C", 0.6637, 0.6675, 0.0139], ["C", 0.833, 0.002, 0.0142], ["C", 0.6651, 0.1664, 0.0132], ["C", 0.8298, 0.5005, 0.0128], ["C", 0.9988, 0.8328, 0.0131], ["C", 0.9982, 0.3337, 0.0138], ["Si", 0.1666, 0.6672, 0.0547], ["Si", 0.3337, 0.9998, 0.0544], ["Si", 0.1666, 0.1658, 0.0553], ["Si", 0.3338, 0.501, 0.0553], ["Si", 0.4992, 0.8335, 0.0546], ["Si", 0.5, 0.3329, 0.0548], ["Si", 0.6664, 0.6667, 0.0548], ["Si", 0.8327, 1.0, 0.055], ["Si", 0.6657, 0.1659, 0.0545], ["Si", 0.8324, 0.5007, 0.0545], ["Si", 0.9994, 0.8325, 0.0545], ["Si", 0.9992, 0.3331, 0.0557], ["C", 0.1667, 0.5, 0.0686], ["C", 0.3333, 0.8333, 0.0686], ["C", 0.1667, 1.0, 0.0686], ["C", 0.3333, 0.3333, 0.0686], ["C", 0.5, 0.6667, 0.0686], ["C", 0.5, 0.1667, 0.0686], ["C", 0.6667, 0.5, 0.0686], ["C", 0.8333, 0.8333, 0.0686], ["C", 0.6667, 1.0, 0.0686], ["C", 0.8333, 0.3333, 0.0686], ["C", 0.0, 0.6667, 0.0686], ["C", 0.0, 0.1667, 0.0686], ["Si", 0.1667, 0.5, 0.11], ["Si", 0.3333, 0.8333, 0.11], ["Si", 0.1667, 1.0, 0.11], ["Si", 0.3333, 0.3333, 0.11], ["Si", 0.5, 0.6667, 0.11], ["Si", 0.5, 0.1667, 0.11], ["Si", 0.6667, 0.5, 0.11], ["Si", 0.8333, 0.8333, 0.11], ["Si", 0.6667, 1.0, 0.11], ["Si", 0.8333, 0.3333, 0.11], ["Si", 0.0, 0.6667, 0.11], ["Si", 0.0, 0.1667, 0.11], ["C", 0.1667, 0.6667, 0.1238], ["C", 0.3333, 0.0, 0.1238], ["C", 0.1667, 0.1667, 0.1238], ["C", 0.3333, 0.5, 0.1238], ["C", 0.5, 0.8333, 0.1238], ["C", 0.5, 0.3333, 0.1238], ["C", 0.6667, 0.6667, 0.1238], ["C", 0.8333, 0.0, 0.1238], ["C", 0.6667, 0.1667, 0.1238], ["C", 0.8333, 0.5, 0.1238], ["C", 0.0, 0.8333, 0.1238], ["C", 0.0, 0.3333, 0.1238], ["Si", 0.1667, 0.6667, 0.165], ["Si", 0.3333, 0.0, 0.165], ["Si", 0.1667, 0.1667, 0.165], ["Si", 0.3333, 0.5, 0.165], ["Si", 0.5, 0.8333, 0.165], ["Si", 0.5, 0.3333, 0.165], ["Si", 0.6667, 0.6667, 0.165], ["Si", 0.8333, 0.0, 0.165], ["Si", 0.6667, 0.1667, 0.165], ["Si", 0.8333, 0.5, 0.165], ["Si", 0.0, 0.8333, 0.165], ["Si", 0.0, 0.3333, 0.165], ["C", 1.0, 0.5, 0.1787], ["C", 0.1667, 0.8333, 0.1787], ["C", 0.0, 0.0, 0.1787], ["C", 0.1667, 0.3333, 0.1787], ["C", 0.3333, 0.6667, 0.1787], ["C", 0.3333, 0.1667, 0.1787], ["C", 0.5, 0.5, 0.1787], ["C", 0.6667, 0.8333, 0.1787], ["C", 0.5, 1.0, 0.1787], ["C", 0.6667, 0.3333, 0.1787], ["C", 0.8333, 0.6667, 0.1787], ["C", 0.8333, 0.1667, 0.1787], ["Si", 1.0, 0.5, 0.22], ["Si", 0.1667, 0.8333, 0.22], ["Si", 0.0, 0.0, 0.22], ["Si", 0.1667, 0.3333, 0.22], ["Si", 0.3333, 0.6667, 0.22], ["Si", 0.3333, 0.1667, 0.22], ["Si", 0.5, 0.5, 0.22], ["Si", 0.6667, 0.8333, 0.22], ["Si", 0.5, 1.0, 0.22], ["Si", 0.6667, 0.3333, 0.22], ["Si", 0.8333, 0.6667, 0.22], ["Si", 0.8333, 0.1667, 0.22], ["C", 0.1667, 0.6667, 0.2338], ["C", 0.3333, 0.0, 0.2338], ["C", 0.1667, 0.1667, 0.2338], ["C", 0.3333, 0.5, 0.2338], ["C", 0.5, 0.8333, 0.2338], ["C", 0.5, 0.3333, 0.2338], ["C", 0.6667, 0.6667, 0.2338], ["C", 0.8333, 0.0, 0.2338], ["C", 0.6667, 0.1667, 0.2338], ["C", 0.8333, 0.5, 0.2338], ["C", 0.0, 0.8333, 0.2338], ["C", 0.0, 0.3333, 0.2338], ["H", 0.1667, 0.6667, 0.2572], ["H", 0.3333, 0.0, 0.2572], ["H", 0.1667, 0.1667, 0.2572], ["H", 0.3333, 0.5, 0.2572], ["H", 0.5, 0.8333, 0.2572], ["H", 0.5, 0.3333, 0.2572], ["H", 0.6667, 0.6667, 0.2572], ["H", 0.8333, 0.0, 0.2572], ["H", 0.6667, 0.1667, 0.2572], ["H", 0.8333, 0.5, 0.2572], ["H", 0.0, 0.8333, 0.2572], ["H", 0.0, 0.3333, 0.2572], ["O", 0.3092, 0.9748, 0.9093], ["O", 0.1385, 0.3145, 0.7048], ["Ta", 0.1509, 0.6757, 0.6621], ["O", 0.665, 0.673, 0.9136], ["Ta", 0.4963, 0.8399, 0.6628], ["O", 0.9761, 0.8923, 0.7759], ["O", 0.6471, 0.3265, 0.9638], ["O", 0.7633, 0.0671, 0.807], ["O", 0.9008, 0.3785, 0.6889], ["O", 0.5909, 0.5366, 0.7856], ["O", 0.1687, 0.6545, 0.8998], ["Ta", 0.1716, 0.1908, 0.7318], ["O", 0.8345, 0.0553, 0.7506], ["N", 0.8273, 0.4801, 0.9194], ["Ta", 0.844, 0.8448, 0.938], ["O", 0.5004, 0.6569, 0.6784], ["O", 0.0262, 0.5047, 0.6356], ["O", 0.188, 0.7468, 0.7366], ["O", 0.7022, 0.3317, 0.7316], ["Ta", 0.1286, 0.4753, 0.8841], ["O", 0.9918, 0.8531, 0.9146], ["O", 0.3312, 0.8145, 0.6818], ["Ta", 0.5059, 0.1612, 0.7309], ["O", 0.7181, 0.7709, 0.7371], ["O", 0.7379, 0.8284, 0.7982], ["O", 0.3485, 0.1833, 0.6346], ["Ta", 0.0149, 0.3178, 0.6686], ["O", 0.2788, 0.9221, 0.7781], ["O", 0.89, 0.6435, 0.7381], ["Ta", 0.1827, 0.199, 0.8454], ["N", 0.6834, 0.5003, 0.6848], ["Sc", 0.1031, 0.8691, 0.7444], ["Ta", 0.5446, 0.7298, 0.8926], ["Ta", 0.372, 0.8073, 0.751], ["O", 0.2778, 0.0884, 0.7325], ["O", 0.6757, 0.173, 0.9163], ["Ta", 0.3153, 0.9347, 0.8181], ["O", 0.1896, 0.7535, 0.8294], ["Ta", 0.6758, 0.0062, 0.9387], ["Ta", 0.6069, 0.8873, 0.8163], ["O", 0.923, 0.1273, 0.6846], ["Ta", 0.144, 0.9435, 0.8865], ["O", 0.1916, 0.524, 0.6803], ["O", 0.0136, 0.0933, 0.824], ["Sc", 0.7908, 0.6859, 0.7735], ["O", 0.3394, 0.1647, 0.9636], ["O", 0.0054, 0.7939, 0.8595], ["O", 0.6502, 0.3244, 0.6348], ["Ta", 0.8025, 0.9371, 0.717], ["Sc", 0.279, 0.7796, 0.9345], ["O", 0.388, 0.659, 0.7306], ["O", 0.9928, 0.4876, 0.9653], ["Ta", 0.968, 0.6263, 0.8389], ["O", 0.6012, 0.802, 0.8541], ["O", 0.5182, 0.9837, 0.6348], ["O", 0.9027, 0.328, 0.8892], ["O", 0.044, 0.5042, 0.8495], ["O", 0.981, 0.9832, 0.9644], ["O", 0.5021, 0.0007, 0.9624], ["Ta", 0.4976, 0.3003, 0.6622], ["O", 0.8559, 0.1847, 0.6353], ["O", 0.8197, 0.6747, 0.6333], ["O", 0.5461, 0.3252, 0.9058], ["O", 0.1803, 0.3623, 0.858], ["O", 0.3275, 0.6719, 0.9635], ["O", 0.9016, 0.626, 0.8024], ["Ta", 0.6779, 0.6462, 0.6621], ["O", 0.3893, 0.376, 0.6834], ["O", 0.653, 0.9411, 0.6886], ["O", 0.0988, 0.1774, 0.7689], ["O", 0.5275, 0.5055, 0.6338], ["Sc", 0.8452, 0.9938, 0.6513], ["O", 0.5013, 0.9829, 0.8314], ["O", 0.4507, 0.7915, 0.7895], ["O", 0.8098, 0.8253, 0.6802], ["Sc", 0.463, 0.1498, 0.9344], ["O", 0.5019, 0.4968, 0.9646], ["Ta", 0.4277, 0.3683, 0.7792], ["O", 0.3321, 0.3038, 0.8157], ["O", 0.3396, 0.6893, 0.6342], ["O", 0.008, 0.9987, 0.6333], ["N", 0.6825, 0.8622, 0.9634], ["O", 0.7866, 0.9576, 0.9122], ["Ta", 0.7315, 0.3597, 0.889], ["O", 0.0075, 0.6569, 0.6863], ["O", 0.2543, 0.0386, 0.8416], ["O", 0.3655, 0.5773, 0.8887], ["Ta", 0.3395, 0.4993, 0.7041], ["O", 0.1451, 0.3271, 0.6365], ["N", 0.5091, 0.9888, 0.7369], ["Ta", 0.9084, 0.0245, 0.7875], ["O", 0.0923, 0.3864, 0.9233], ["O", 0.6513, 0.8203, 0.6335], ["Sc", 0.6425, 0.4904, 0.938], ["O", 0.8136, 0.6767, 0.9634], ["O", 0.0115, 0.9907, 0.7203], ["Ta", 0.9055, 0.3486, 0.9349], ["O", 0.4855, 0.237, 0.7706], ["N", 0.8312, 0.1747, 0.9616], ["O", 0.1572, 0.8097, 0.634], ["N", 0.1506, 0.1174, 0.884], ["O", 0.4978, 0.8514, 0.9138], ["N", 0.4883, 0.1714, 0.6898], ["Ta", 0.8297, 0.497, 0.7089], ["O", 0.782, 0.4873, 0.8566], ["O", 0.1704, 0.8246, 0.9637], ["N", 0.3473, 0.3857, 0.7415]]}, "definitions": "The barrier for holes is the channel's valence edge less the insulator's, and that for electrons is the insulator's conduction edge less the channel's. By our own rule, the glass's valence edge passes over one filled level for every 20 anions, which in oxides usually puts it 0.2 to 0.7 eV under the highest, and with nitrogen can put it further. Its conduction edge passes over up to as many empty levels that are spread over fewer than ten atoms.", "run_times": ["r²SCAN and HSE06 on the channel's crystal (8 atoms): 8 s on 16 vCPUs (Intel Xeon).", "melt, quench and vibrations of the glass with PET-MAD, 6 runs (99 atoms): 688 to 2,111 s each on 4 vCPUs (AMD EPYC, Intel Xeon).", "r²SCAN relaxation of the glass in the DFT code, 6 runs (99 atoms): 263 to 852 s each on 16 vCPUs (Intel Xeon).", "levels of the glass in the DFT code, once with HSE06 and twice with dielectric-dependent PBE0, 6 runs (99 atoms): 327 to 573 s each on 16 vCPUs (Intel Xeon).", "melt and quench of the insulator on the channel with PET-MAD, 10 runs (275 atoms): 857 to 1,807 s each on 16 vCPUs (AMD EPYC, Intel Xeon).", "r²SCAN relaxation of the stack in the DFT code, 10 runs (371 atoms): 196 to 409 s each on 16 vCPUs (Intel Xeon)."]}